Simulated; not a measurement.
{"formula": "Sr2CdBiAs", "space_group": "Cmc2_1", "property": "spin–orbit splittings at the band edges", "method": {"name": "r²SCAN with spin–orbit coupling", "program": "dft", "known_error": "In our tests on 11 semiconductors with no atom heavier than tellurium, r²SCAN's split-off energies were typically 5% under the measured ones (in Carrier and Wei, arXiv:cond-mat/0403409), while its gaps are usually too narrow, and its spin splittings have had only one test against measurement (Sakano et al., arXiv:1205.3005)."}, "notes": ["The bands, and so the gap, were made self-consistent with spin–orbit coupling, with no atom moved.", "Coordinates of k are in the reciprocal axes of the conventional cell.", "The remaining notes are on the crystal's structure and ground state.", "The ground state's two gaps alone don't show whether spin–orbit coupling has inverted the bands.", "Without spin–orbit coupling, the gap in r²SCAN+rVV10 of a compound of Pb, Bi or Po can be far wider than the real one, as it is in PbTe and Bi₂Te₃.", "With spin–orbit coupling a gap in r²SCAN+rVV10 is usually too narrow, unless the bands are inverted, so it needn't be nearer the real one than the gap without."], "caution": "Some of these results are doubtful; see the notes after them.", "values": {"r²SCAN_gap_without_the_coupling_eV": 0.64, "r²SCAN_gap_with_the_coupling_eV": 0.31, "valence_top_at": "near k = (0.01, 0.01, 0)", "conduction_bottom_at": "near k = (0.01, 0.01, 0)", "valence_spin_splitting_meV": 53, "valence_spin_splitting_coefficient_α_eV_Å": 2.0, "conduction_spin_splitting_meV": 44, "conduction_spin_splitting_coefficient_α_eV_Å": 1.7}, "structure": {"cell": {"a": 4.638, "b": 18.202, "c": 7.381}, "sites": [["Sr", "4a", 0, 0.0215, 0], ["Sr", "4a", 0, 0.1891, 0.2953], ["Cd", "4a", 0, 0.4051, 0.1536], ["Bi", "4a", 0, 0.1769, 0.7741], ["As", "4a", 0, 0.4404, 0.7856]], "relaxed_in": "r²SCAN+rVV10", "starting_structure": "a calculated one, made by putting other elements into a structure from the Materials Project or the Crystallography Open Database and relaxing it with the learned potential PET-OMat"}, "ground_state": {"method": "r²SCAN+rVV10", "program": "dft", "energy_above_hull_meV_per_atom": 12, "magnetic_order": "none"}, "notes_on_the_results": {"notes": ["In so narrow a gap the coupling may have inverted the bands, which this calculation doesn't check.", "Without the coupling, the valence edge at Γ has three levels within 356 meV. With it, the second pair of levels there lies 248 meV lower than the first, and the third 995 meV lower. The closest fit to one threefold level has a split-off energy of 831 meV. That doesn't count as a value, since levels so far apart may be unrelated, and fit by chance.", "Without the coupling, the conduction edge isn't a threefold level that lies clear of the other bands, so it gets no split-off energy.", "Spins at the valence edge: the band's two branches lie 53 meV apart. The edge lies 0.015 Å⁻¹ from Γ, where time reversal makes them meet, and 13 meV higher than the band there. Near Γ they part by 2αk, with a linear coefficient α of 1.98 eV Å along [1 0 0], 0.36 along [0 1 0], and next to nothing at right angles to both. The spins keep mostly to one axis, along [0 1 0]. Their component along it makes up 100% of their squared length, with each direction of k weighted by its splitting squared. Rashba's pattern makes up 55% of the spins' squared length, with the same weights.", "Spins at the conduction edge: the band's two branches lie 44 meV apart. The edge lies 0.015 Å⁻¹ from Γ, where time reversal makes them meet, and 12 meV lower than the band there. Near Γ they part by 2αk, with a linear coefficient α of 1.66 eV Å along [1 0 0], 0.51 along [0 1 0], and next to nothing at right angles to both. The spins keep mostly to one axis, along [0 1 0]. Their component along it makes up 92% of their squared length, with each direction of k weighted by its splitting squared. Rashba's pattern makes up 77% of the spins' squared length, with the same weights."]}, "run_times": {"this_property": ["r²SCAN single point, 2 runs (10 atoms): 13 s (36 k-points) and 27 s (120 k-points) on 4 vCPUs (Intel Xeon 6975P-C).", "r²SCAN single point with band energies, 2 runs (10 atoms, 120 k-points): 24 s (bands at 4 k-points) and 2.1 min (bands at 102 k-points) on 4 vCPUs (Intel Xeon).", "r²SCAN+SOC single point with band energies (10 atoms, 48 k-points, with a search for the band edges over many further k-points): 90 s on 16 vCPUs (Intel Xeon).", "Together these used 37 vCPU-minutes."]}}